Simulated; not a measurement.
{"formula": "N", "space_group": "Pa-3", "property": "spin–orbit splittings at the band edges", "method": {"name": "r²SCAN with spin–orbit coupling", "program": "dft", "known_error": "In our tests on 11 semiconductors with no atom heavier than tellurium, r²SCAN's split-off energies were typically 5% under the measured ones (in Carrier and Wei, arXiv:cond-mat/0403409), while its gaps are usually too narrow, and its spin splittings have had only one test against measurement (Sakano et al., arXiv:1205.3005)."}, "notes": ["The bands, and so the gap, were made self-consistent with spin–orbit coupling, with no atom moved.", "The crystal has an inversion, which with time reversal keeps every level twofold, so no band's spins are split.", "The remaining notes are on the crystal's structure and ground state.", "In a crystal of molecules, the gap in r²SCAN+rVV10 was typically 35 to 45% narrower than by G₀W₀ in our tests."], "structure": {"cell": {"a": 5.477}, "sites": [["N", "8c", 0.0576, 0.0576, 0.0576]], "relaxed_in": "r²SCAN+rVV10", "starting_structure": "a calculated one from the Materials Project"}, "values": {"r²SCAN_gap_without_the_coupling_eV": 8.0, "r²SCAN_gap_with_the_coupling_eV": 8.0, "valence_top_at": "X", "conduction_bottom_at": "Γ", "valence_spin_splitting_meV": 0, "valence_spin_splitting_coefficient_α_eV_Å": 0, "conduction_split_off_energy_eV": 0.008, "conduction_spin_splitting_meV": 0, "conduction_spin_splitting_coefficient_α_eV_Å": 0}, "measured": ["Measured on N2 (Pa-3): optical gap 8.5 eV (film, 6 K, VUV absorption)."], "ground_state": {"method": "r²SCAN+rVV10", "program": "dft", "energy_above_hull_meV_per_atom": 0, "magnetic_order": "none"}, "notes_on_the_results": {"notes": ["Without the coupling, the conduction edge at Γ is a threefold level. With it, the edge there is twofold, counting spins, and a fourfold level lies 7.8 meV higher, which is the split-off energy.", "Without the coupling, the valence edge isn't a threefold level that lies clear of the other bands, so it gets no split-off energy."]}, "run_times": {"this_property": ["r²SCAN single point, 2 runs (8 atoms): 1 s (54 k-points) and 3 s (250 k-points) on 4 vCPUs (AMD EPYC).", "r²SCAN single point with band energies, 2 runs (8 atoms, 54 k-points): 1 s (bands at 6 k-points) and 4 s (bands at 36 k-points) on 4 vCPUs.", "r²SCAN+SOC single point with band energies (8 atoms, 54 k-points, with a search for the band edges): 17 s on 16 vCPUs (AMD EPYC).", "Together these used 5.1 vCPU-minutes."]}}